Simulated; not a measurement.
{"formula": "Pt8Ga3Ge", "space_group": "Pm", "property": "orbital make-up of the electronic states", "method": {"name": "r²SCAN, with Löwdin's projections of the states", "program": "our DFT code", "known_error": "In our tests on 61 crystals, our DFT code and VASP agreed within 0.05 eV on a centre and 1 point on a share nine times in ten, but another choice of orbitals often changes a share by 10 to 60% of itself, and typically moves a centre by 0.1 eV, or by 0.3 for an early metal's d and 0.7 for a metal's p."}, "notes": ["Our DFT code projects the states on free atoms' orbitals, made orthogonal by Löwdin's method, and our own script averages over energy, so counts and shares are approximate.", "A shell's centre is the mean energy of the middle 80% of its filled states, over all its element's atoms, and its marks are the means around their 10% and 90% points. Its count includes its share of the bonds, so a formally empty shell has one too.", "Energies are from the Fermi level, and states are counted down to −12 eV, or −17 for Ga 4s, Ga 4p, Ge 4s and Ge 4p. A shell may have gaps between its marks, so its centre is a mean and needn't be a level. Weight in a distant band can pull a mark far out, and the centre too.", "Densities of states are of both spins, and are converged to about 5%, except beside narrow peaks and in dips. Those at the Fermi level are averaged over about 0.1 eV, so beside a steep edge they take in its tail.", "The rest of the states lies in shells that aren't named, such as most elements' outer s, or in no orbital, as between the atoms. Most metals' empty p shells aren't projected on, so their neighbours' counts and shares take in part of that weight.", "These states are calculated without spin–orbit coupling, which would split Pt 5d."], "structure": {"cell": {"a": 5.608, "b": 4.052, "c": 7.931, "beta": 90.56}, "sites": [["Pt", "1a", 0, 0, 0], ["Pt", "1a", 0.1042, 0, 0.3778], ["Pt", "1a", 0.4926, 0, 0.1145], ["Pt", "1a", 0.6124, 0, 0.7403], ["Pt", "1b", 0.3095, 0.5, 0.8819], ["Pt", "1b", 0.4042, 0.5, 0.5116], ["Pt", "1b", 0.7972, 0.5, 0.2365], ["Pt", "1b", 0.9056, 0.5, 0.6105], ["Ga", "1a", 0.166, 0, 0.6959], ["Ga", "1a", 0.6568, 0, 0.418], ["Ga", "1b", 0.2475, 0.5, 0.2042], ["Ge", "1b", 0.7508, 0.5, 0.9171]], "relaxed_in": "r²SCAN", "starting_structure": "a calculated one from the Materials Project"}, "values": {"filled_shells": {"Pt 5d": {"electrons_per_atom": 9.0, "centre_eV": -3.49, "lower_mark_eV": -6.0, "upper_mark_eV": -1.3}, "Ga 4s": {"electrons_per_atom": 1.1, "centre_eV": -7.84, "lower_mark_eV": -9.9, "upper_mark_eV": -2.4}, "Ga 4p": {"electrons_per_atom": 2.2, "centre_eV": -4.76, "lower_mark_eV": -8.0, "upper_mark_eV": -1.3}, "Ge 4s": {"electrons_per_atom": 1.4, "centre_eV": -10.07, "lower_mark_eV": -11.8, "upper_mark_eV": -3.0}, "Ge 4p": {"electrons_per_atom": 2.7, "centre_eV": -5.29, "lower_mark_eV": -7.8, "upper_mark_eV": -1.5}}, "states_at_the_fermi_level_per_eV_per_atom": 0.32, "mean_states_per_eV_per_atom_in_ranges_from_the_fermi_level": {"−1.5 to 0 eV": 0.57, "−0.3 to 0 eV": 0.37, "0 to 0.3 eV": 0.26, "0 to 1.5 eV": 0.28}, "shares_at_the_fermi_level_percent": {"Pt 5d": 64, "Ga 4p": 17, "Ge 4p": 6, "Ga 4s": 3, "Ge 4s": 1, "the rest": 9}, "states_at_the_fermi_level_per_eV_per_atom_of_its_element": {"Pt 5d": 0.3, "Ga 4s": 0.039, "Ga 4p": 0.21, "Ge 4s": 0.045, "Ge 4p": 0.24}}, "ground_state": {"method": "r²SCAN", "program": "our DFT code", "energy_above_hull_meV_per_atom": 28, "magnetic_order": "none"}, "notes_on_the_results": {"notes": ["Within 1.5 eV of the Fermi level the density of states, per eV and atom and averaged over about 0.1 eV, is highest (0.95) at the lower end of that range. Within 1.5 eV of the Fermi level it is lowest (0.18) at +0.50 eV."]}, "run_times": {"this_property": ["Our DFT code, r²SCAN single point with density of states (12 atoms, 315 k-points, 1,728-point k-mesh for the density of states): 1.8 min on 16 vCPUs (AMD EPYC)."]}}